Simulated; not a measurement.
{"formula": "Pb4FeSb6S14", "space_group": "P2_1/c", "property": "the elastic constants, and the bulk, shear and Young's moduli, in a hybrid", "method": {"name": "small strains in a hybrid, starting from the crystal as relaxed in r²SCANh", "program": "dft", "run_in": "r²SCANh", "as_run": ["The DFT code strained the relaxed crystal in r²SCANh. Its stresses aren't corrected for its coarse k-mesh, since we make no such correction for a magnetic insulator."], "in_general": "The crystal is strained slightly along each independent direction, in the hybrid that relaxed it and its own magnetic order. Each cell's atoms are relaxed on a coarse k-mesh, and r²SCAN's change of stress on a fine one corrects for that, except in a magnetic or correlated insulator, or where a strain nearly closes r²SCAN's gap. The moduli are Hill's means at 0 K. The DFT code relaxes the crystal and each strained cell's atoms, and gives the stresses. Our own scripts combine them and fit the constants."}, "notes": ["The DFT code strained the relaxed crystal in r²SCANh. Its stresses aren't corrected for its coarse k-mesh, since we make no such correction for a magnetic insulator."], "values": {"bulk_modulus_in_GPa": 29, "shear_modulus_in_GPa": 14, "Young's_modulus_in_GPa": 36}, "structure": {"cell": {"a": 4.09, "b": 19.407, "c": 15.763, "beta": 92}, "sites": [["Pb", "4e", 0.0402, 0.1384, 0.1808], ["Pb", "4e", 0.0697, 0.2435, 0.422], ["Fe", "2a", 0, 0, 0], ["Sb", "4e", 0.3608, 0.6613, 0.8747], ["Sb", "4e", 0.3598, 0.555, 0.1051], ["Sb", "4e", 0.3907, 0.0575, 0.8171], ["S", "4e", 0.0123, 0.6018, 0.584], ["S", "4e", 0.0272, 0.0088, 0.2843], ["S", "4e", 0.0539, 0.1061, 0.4975], ["S", "4e", 0.0997, 0.2023, 0.7161], ["S", "4e", 0.4141, 0.7309, 0.4535], ["S", "4e", 0.4402, 0.6615, 0.1865], ["S", "4e", 0.4724, 0.5451, 0.4053]], "relaxed_in": "r²SCANh", "starting_structure": "a measured one from the Crystallography Open Database"}, "notes_on_the_results": {"notes": ["Elastic constants in GPa (atoms relaxed under strains of about 1%, x along a and y in the plane of a and b): C₁₁ = 43.0, C₁₂ = 17.9, C₁₃ = 27.7, C₂₂ = 45.1, C₂₃ = 16.4, C₃₃ = 47.5, C₄₄ = 19.7, C₅₅ = 20.4, C₆₆ = 10.5, C₁₅ = 6.1, C₂₅ = 1.0, C₃₅ = −0.2, C₄₆ = −0.3.", "A polycrystal, by Hill's mean: bulk modulus 28.6 GPa, shear modulus 14.0 GPa, Young's modulus 36.0 GPa, Poisson's ratio 0.29."]}, "run_times": {"this_calculation": ["r²SCANh relaxation in a fixed cell for the elastic constants, 9 runs (50 atoms, 4 k-points, spin-polarised): from 6.9 min to 11 min (both of those: 7 steps) on 32 vCPUs (Intel Xeon), summing to 84 min."]}}